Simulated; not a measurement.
{"formula": "K(HF)(H2PO4)", "space_group": "P2_1/c", "property": "Seebeck coefficient against doping and temperature", "of": {"carriers": "holes"}, "method": {"name": "Boltzmann equation at a constant relaxation time, on HSE06's bands with spin–orbit coupling, as our own script fitted them to its levels and r²SCAN's", "program": "The DFT code and BoltzTraP2 26.3.1", "known_error": "In our only tests with gaps over 1 eV in r²SCAN, on three oxides and TiCoSb, whose gaps reach 2.2 eV, it fell short of all 14 measured coefficients, typically by a third. Our checks add no k-points between the lines that a note describes, so a value can occasionally be off by several times what they show, above all where many bands cross near an edge, as in a supercell."}, "notes": ["Each mass is that of one parabolic band with as many holes and the same conductivity or Seebeck coefficient.", "While one sign of carrier conducts, the coefficient depends on how the relaxation time changes with energy, and not on its length. The second set of values has scattering in proportion to the density of states, which in doped crystals missed measurements by more, nearly always falling short, and sometimes had the wrong sign.", "Doping only moves the Fermi level in the static crystal's bands, which is crude at 10²¹ per cm³. Phonon drag and polarons are left out, and whether the crystal can be so doped or so heated isn't calculated.", "The remaining notes are on the crystal's structure and ground state.", "The gap in r²SCAN is typically 20 to 30% too narrow, by our tests."], "caution": "Some of these results are doubtful; see the notes after them.", "structure": {"cell": {"a": 6.166, "b": 12.117, "c": 6.985, "beta": 115.51}, "sites": [["K", "4e", 0.1417, 0.1326, 0.386], ["H", "4e", 0.0264, 0.6139, 0.7045], ["H", "4e", 0.4558, 0.7075, 0.2823], ["H", "4e", 0.4711, 0.5192, 0.3106], ["P", "4e", 0.3496, 0.6407, 0.5927], ["O", "4e", 0.0995, 0.6671, 0.5687], ["O", "4e", 0.3667, 0.6208, 0.3856], ["O", "4e", 0.4456, 0.5366, 0.7411], ["O", "4e", 0.475, 0.2386, 0.7889], ["F", "4e", 0.0262, 0.0752, 0.6934]], "relaxed_in": "r²SCAN", "starting_structure": "a measured one from the Crystallography Open Database"}, "values": {"net_doping_per_cm3": [1e+18, 1e+19, 1e+20, 1e+21], "seebeck_coefficient_microvolt_per_K": {"300 K": [734, 535, 337, 139], "600 K": [781, 583, 384, 184], "900 K": [813, 614, 416, 217]}, "seebeck_coefficient_with_scattering_by_density_of_states_microvolt_per_K": {"300 K": [706, 508, 310, 115], "600 K": [761, 563, 364, 165], "900 K": [801, 603, 404, 207]}, "seebeck_coefficient_by_axis_microvolt_per_K": {"best conducting": {"300 K": [740, 541, 343, 146], "600 K": [781, 582, 383, 181], "900 K": [804, 605, 406, 205]}, "second": {"300 K": [null, null, null, null], "600 K": [null, null, null, null], "900 K": [null, null, null, null]}, "third": {"300 K": [709, 511, 315, 146], "600 K": [815, 617, 419, 229], "900 K": [861, 663, 465, 269]}}, "conductivity_over_relaxation_time_1e18_per_ohm_m_s": {"300 K": [0.0039, 0.039, 0.39, 3.5], "600 K": [0.0025, 0.025, 0.25, 2.2], "900 K": [0.0017, 0.017, 0.17, 1.5]}, "conductivity_over_relaxation_time_by_axis_1e18_per_ohm_m_s": {"best conducting": {"300 K": [0.0075, 0.075, 0.74, 6.9], "600 K": [0.0049, 0.049, 0.49, 4.4], "900 K": [0.0032, 0.032, 0.32, 2.9]}, "second": {"300 K": [null, null, null, null], "600 K": [null, null, null, null], "900 K": [null, null, null, null]}, "third": {"300 K": [0.00029, 0.0029, 0.028, 0.21], "600 K": [0.0002, 0.002, 0.02, 0.18], "900 K": [0.00016, 0.0016, 0.016, 0.15]}}, "fermi_level_below_the_valence_band_top_eV": {"300 K": [-0.17, -0.11, -0.05, 0.03], "600 K": [-0.39, -0.27, -0.15, -0.02], "900 K": [-0.63, -0.45, -0.27, -0.08]}, "conductivity_mass_in_electron_masses": {"300 K": [7.2, 7.2, 7.2, 8.0], "600 K": [11, 11, 11, 13], "900 K": [17, 17, 17, 19]}, "seebeck_mass_in_electron_masses": {"300 K": [6.4, 6.4, 6.3, 5.5], "600 K": [4.6, 4.6, 4.6, 4.2], "900 K": [4.0, 4.0, 3.9, 3.7]}, "highest_power_factor_over_relaxation_time_1e10_W_per_m_K2_s": {"300 K": 7.4, "600 K": 7.6, "900 K": 7.1}, "doping_at_that_power_factor_per_cm3": {"300 K": 6e+20, "600 K": 9e+20, "900 K": 1e+21}, "seebeck_coefficient_at_that_power_factor_microvolt_per_K": {"300 K": 182, "600 K": 197, "900 K": 217}, "gap_of_these_bands_eV": 7.71}, "ground_state": {"method": "r²SCAN", "program": "dft", "energy_above_hull_meV_per_atom": 0, "magnetic_order": "none"}, "notes_on_the_results": {"notes": ["The holes are so heavy that they may hop rather than move in bands, which the calculation assumes.", "The bands are r²SCAN's, corrected by a fit to HSE06's own levels at 36 k-points. Near the edges the fit misses a point that is left out of it by about 2 meV, on average.", "The bands have a gap of 7.71 eV, against a gap of 6.54 eV in r²SCAN with spin–orbit coupling.", "The sums count the calculated bands' states within 1.2 eV of the band edges, with BoltzTraP2's limit on the Fermi function's argument (fd._FD_XMAX) set to 60. For the second set, our script finds the mean squared velocity at each energy in bins of 0.005 meV, on up to eight randomly shifted k-meshes.", "BoltzTraP2 interpolated the bands from 301 k-points that symmetry leaves distinct, and misses further points near the edges by about 1 meV. The crystal's lattice planes lie up to 12.1 Å apart, so each k-point near a band edge was put on a line of 12 across the zone, at right angles to those planes. As a check, the sums were repeated with lines of half as many, and with a Fourier series that is smoother from one line to the next, each time with other random shifts. That changes the given tables of Seebeck coefficients and conductivities by 3% or less, with a coefficient's size taken as at least 86 μV/K and at most 500. Any that it changes by over 5%, or doesn't give, is null, as is an axis's coefficient wherever its conductivity is. So is any mass or power factor that rests on one, or itself changes by over 10%, or whose best doping isn't settled.", "The values without an axis are for grains of all orientations side by side. In so low a symmetry the axes are the conductivity's principal ones, which are found anew at each doping and temperature. It can conduct under 5% as well along the third as it does at best, so the coefficient there is of little use.", "The highest power factor is sought among the dopings of 10¹⁷ to 10²¹ per cm³ that give the coefficient the carriers' own sign, and leave the Fermi level within 0.5 eV of the gap. At 900 K it is still rising at one of those limits."]}, "run_times": {"this_property": ["r²SCAN+SOC single point with band energies, 4 runs (40 atoms, 20 k-points): from 26 s (bands at 6 k-points) to 2.4 min (bands at 65 k-points) on 16 vCPUs (Intel Xeon), summing to 5.0 min.", "Gaussian-process model of a hybrid's correction to the bands, 3 runs: 1 to 2 s each on 4 vCPUs (AMD EPYC), summing to 4 s.", "HSE06+SOC single point with band energies, 4 runs (40 atoms, 10 k-points, light settings): from 1.8 min to 2.1 min (both of those: bands at 9 k-points) on 32 vCPUs (Intel Xeon), summing to 7.9 min.", "r²SCAN+SOC single point with band energies, 3 runs (40 atoms, 20 k-points): from 2.6 min (bands at 69 k-points) to 3.1 min (bands at 70 k-points) on 16 vCPUs (Intel Xeon), summing to 8.8 min.", "BoltzTraP2, band interpolation and Boltzmann transport, 3 runs (40 atoms, 14 bands): from 22 s to 25 s (both of those: 301 irreducible k-points) on 4 vCPUs (AMD EPYC), summing to 70 s.", "Together these used 7.9 vCPU-hours."]}}